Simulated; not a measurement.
{"title": "C₂H₂(g) → C₂H₂*, at the two atoms of one dimer (bare Ge and bare Ge) on Si(001)-2×1", "sort": "addition to dangling bonds", "process": "epitaxy on Si from the vapour, or its doping, pretreatment or contamination", "equation": "C₂H₂(g) → C₂H₂*", "surface": "Si(001)-2×1: rows of dimers, eight to a cell. It is clean. The site is the two atoms of one dimer (Ge and Ge), which are bare. In the equation, * marks a group on the surface.", "molecules": ["acetylene"], "series": [{"series": "addition to dangling bonds, as the reaction changes (crystal: Si; face: (001)-2×1; cover of the other sites: none; at the two atoms of one dimer (bare Ge and bare Ge))", "what_changes": "the reaction", "here": "C₂H₂(g) → C₂H₂*"}, {"series": "addition to dangling bonds, as the site's atoms change (reaction: C₂H₂(g) → C₂H₂*; crystal: Si; face: (001)-2×1; cover of the other sites: none; site: the two atoms of one dimer)", "what_changes": "the site's atoms", "here": "at the two atoms of one dimer (bare Ge and bare Ge)"}, {"series": "addition to dangling bonds, as the cover of the other sites changes (reaction: C₂H₂(g) → C₂H₂*; crystal: Si; face: (001)-2×1; at the two atoms of one dimer (bare Ge and bare Ge))", "what_changes": "the cover of the other sites", "here": "none"}, {"series": "addition to dangling bonds, as the site changes (reaction: C₂H₂(g) → C₂H₂*; crystal: Si; face: (001)-2×1; cover of the other sites: none; site's atoms: Ge and Ge)", "what_changes": "the site", "here": "at the two atoms of one dimer (bare Ge and bare Ge)"}], "method": {"slab": "The slab has 7 atomic layers, and was built at the bulk's r²SCAN+rVV10 lattice constants. Its lowest two layers are held, as is the underside's ending of H. The top's reconstruction and cover were chosen, and weren't tested against others. For this record DFT relaxed all but the 64 held atoms of the slab's 144 (Ge₂Si₁₁₀H₃₂), in a periodic cell of 15.37 by 15.37 Å at 90° (2.36 nm²) that is 25 Å high.", "dft": "Plane-wave PAW DFT in our DFT code, with a cutoff of 510 eV (around which the plane waves fade out), the single k-point (0.25, 0.25), Gaussian smearing of 0.02 eV and a dipole correction. Each gas is one molecule in a box, at the same cutoff. Structures were converged on r²SCAN+rVV10's own forces, to 0.03 eV/Å unless a doubt says otherwise, by our optimiser, in which a learned potential only chooses the next point. Each energy is then a single point with a search for lower electronic states, magnetic ones included. The values in HSE06-D3(BJ), rev-vdW-DF2 and RPBE are such single points on r²SCAN+rVV10's structures, and not those methods' own minima or saddles. RPBE has no dispersion term, so can put a state that dispersion binds, as it does a large adsorbed molecule, far too high.", "search": "Paths were searched with the potential PET-MAD (PET-MAD-S 1.6, learned from r²SCAN without spin), with D3(BJ) added. From 1 choice of reacting atoms it relaxed 109 poses with the bonds half made, tried to climb from 18 of them to saddles, and drove the bonds from 10 other starts, and found 13 paths, repeats included. 2 of the lowest paths were then tried in DFT. The record gives one that runs downhill from the gas if there is one, and otherwise the lowest, preferring those without side reactions. Each saddle has a negative curvature in DFT, and was followed down on both sides. A lower path, or another reaction altogether, may exist. Any barrier between the gas and the path's start wasn't searched for in DFT.", "zero_point_terms": "They are harmonic, from the vibrations of 10 atoms at and around the reacting bonds, with all the others held. Each is for r²SCAN+rVV10's own states, and needn't suit a method whose value is between others.", "warnings": "The optimiser's points go through the program's interface for dynamics, which can warn of a trajectory's energy whenever the search jumps to an unrelated structure. A real change of electronic state at a given structure shows against its single point, and is then listed as a doubt."}, "known_errors": ["This sort of step missed our check against measurements. Against the measured activation energy of acetylene's sticking on Si(001), with zero-point terms added and the lowest of our mechanisms, r²SCAN+rVV10 was 0.50 eV too low (311% of its size). On the same structures the error was 0.48 eV (302%) in HSE06-D3(BJ), 0.41 eV (255%) in rev-vdW-DF2, 0.01 eV (6%) in RPBE. An apparent activation energy of sticking is only a rough measure of the saddle's energy from the gas.", "In 94 random steps of this kind, a second search with two to four times the tries found a path more than 0.1 eV lower, or one with no barrier, in 6, where barriers averaged 1.0 eV. Six slower ones hadn't ended, and neither search can find a mechanism that wasn't among its routes.", "On our structures, mostly of non-metals, VASP's single points repeated 133 of r²SCAN+rVV10's barriers to 0.008 eV on average (1% of their mean size), and 159 reaction energies to 0.012 eV (1%). A finer k-mesh moved such values by under 0.01 eV on average (under 1%), and by 0.17 eV at most.", "Energies are electronic ones, extrapolated to no smearing, with no zero-point, thermal or entropy terms and no spin–orbit coupling. They hold for this slab and coverage, and the slab's size wasn't varied for this case."], "reacting_bonds": {"site_and_mechanism": "one C atom bonds to each site", "bonds_to_form": ["C145–Ge11", "C146–Ge12"]}, "outcome": "One saddle was found on the path.", "values": [{"quantity": "barrier", "definition": "The energy of the saddle less that of the path's start.", "eV": {"r²SCAN+rVV10": 0.21, "HSE06-D3(BJ)": 0.32, "rev-vdW-DF2": 0.23, "RPBE": 0.22}, "agreement": "The slab's 3 methods with dispersion span 0.11 eV, or 52% of r²SCAN+rVV10's value.", "zero_point_term_to_add_eV": {"r²SCAN+rVV10": -0.01}}, {"quantity": "saddle's energy from the gas", "definition": "The energy of the saddle less that of the reactants apart. It's negative where the saddle lies below the gas's level.", "eV": {"r²SCAN+rVV10": -0.4, "HSE06-D3(BJ)": -0.34, "rev-vdW-DF2": -0.29, "RPBE": 0.13}, "agreement": "The slab's 3 methods with dispersion agree on the sign, and span 0.11 eV, or 28% of r²SCAN+rVV10's value. RPBE, without dispersion, has the opposite sign to r²SCAN+rVV10.", "zero_point_term_to_add_eV": {"r²SCAN+rVV10": 0.01}}, {"quantity": "reverse barrier", "definition": "The energy of the saddle less that of the path's end.", "eV": {"r²SCAN+rVV10": 1.61, "HSE06-D3(BJ)": 1.7, "rev-vdW-DF2": 1.39, "RPBE": 1.37}, "agreement": "The slab's 3 methods with dispersion span 0.31 eV, or 19% of r²SCAN+rVV10's value.", "zero_point_term_to_add_eV": {"r²SCAN+rVV10": -0.11}}, {"quantity": "adsorption energy", "definition": "The energy of the path's start less that of the reactants apart. It's negative where the gas binds, before it reacts. Only places near the reacting sites were searched.", "eV": {"r²SCAN+rVV10": -0.62, "HSE06-D3(BJ)": -0.66, "rev-vdW-DF2": -0.52, "RPBE": -0.09}, "agreement": "The slab's 3 methods with dispersion agree on the sign, and span 0.14 eV, or 23% of r²SCAN+rVV10's value. RPBE, without dispersion, has the same sign as r²SCAN+rVV10.", "zero_point_term_to_add_eV": {"r²SCAN+rVV10": 0.03}}, {"quantity": "reaction energy", "definition": "The energy of the path's end less that of the reactants apart. It's negative where the step releases energy. The product is the minimum in which this path ends, and may not be the lowest.", "eV": {"r²SCAN+rVV10": -2.02, "HSE06-D3(BJ)": -2.05, "rev-vdW-DF2": -1.68, "RPBE": -1.24}, "agreement": "The slab's 3 methods with dispersion agree on the sign, and span 0.37 eV, or 18% of r²SCAN+rVV10's value. RPBE, without dispersion, has the same sign as r²SCAN+rVV10.", "zero_point_term_to_add_eV": {"r²SCAN+rVV10": 0.13}}], "rate_constants": {"about": "log₁₀ of rates in s⁻¹ over one saddle at one site, by harmonic transition-state theory. Each takes its method's energies, and r²SCAN+rVV10's quantum vibrations of the atoms that the zero-point terms cover, with those under 50 cm⁻¹ raised to that. The spread is that of the methods with dispersion. It isn't the whole error, since tunnelling, other paths, anharmonic motion and the other atoms' entropy are left out. None is given where a barrier is too low for the theory, or from a molecule that the method binds by under 3kT. They haven't been checked against measurements, and aren't rates of growth or etching.", "tables": [{"of": "From the gas over the saddle. It's for a free site and an ideal gas at 1 Torr, and holds while adsorbed molecules mostly desorb again. None is given where they would mostly fill the site.", "rates": [{"celsius": 400, "log10_per_second": {"r²SCAN+rVV10": null, "HSE06-D3(BJ)": 4.9, "rev-vdW-DF2": 4.5, "RPBE": 1.3}}, {"celsius": 600, "log10_per_second": {"r²SCAN+rVV10": 4.8, "HSE06-D3(BJ)": 4.4, "rev-vdW-DF2": 4.1, "RPBE": 1.7}, "spread_in_decades": 0.7}, {"celsius": 800, "log10_per_second": {"r²SCAN+rVV10": 4.4, "HSE06-D3(BJ)": 4.2, "rev-vdW-DF2": 3.9, "RPBE": 1.9}, "spread_in_decades": 0.5}, {"celsius": 1000, "log10_per_second": {"r²SCAN+rVV10": 4.2, "HSE06-D3(BJ)": 4.0, "rev-vdW-DF2": 3.8, "RPBE": 2.1}, "spread_in_decades": 0.4}]}, {"of": "From the path's start over the saddle. The molecule can desorb instead, so this doesn't rank gases by how readily they react.", "rates": [{"celsius": 400, "log10_per_second": {"r²SCAN+rVV10": 10.5, "HSE06-D3(BJ)": 9.7, "rev-vdW-DF2": 10.4, "RPBE": null}, "spread_in_decades": 0.8}, {"celsius": 600, "log10_per_second": {"r²SCAN+rVV10": 10.8, "HSE06-D3(BJ)": 10.2, "rev-vdW-DF2": 10.7, "RPBE": null}, "spread_in_decades": 0.6}, {"celsius": 800, "log10_per_second": {"r²SCAN+rVV10": 11.1, "HSE06-D3(BJ)": 10.6, "rev-vdW-DF2": 11.0, "RPBE": null}, "spread_in_decades": 0.5}, {"celsius": 1000, "log10_per_second": {"r²SCAN+rVV10": 11.2, "HSE06-D3(BJ)": 10.8, "rev-vdW-DF2": 11.1, "RPBE": null}, "spread_in_decades": 0.4}]}, {"of": "Backwards from the path's end over the saddle.", "rates": [{"celsius": 400, "log10_per_second": {"r²SCAN+rVV10": 2.9, "HSE06-D3(BJ)": 2.2, "rev-vdW-DF2": 4.5, "RPBE": 4.7}, "spread_in_decades": 2.3}, {"celsius": 600, "log10_per_second": {"r²SCAN+rVV10": 5.6, "HSE06-D3(BJ)": 5.1, "rev-vdW-DF2": 6.9, "RPBE": 7.0}, "spread_in_decades": 1.8}, {"celsius": 800, "log10_per_second": {"r²SCAN+rVV10": 7.3, "HSE06-D3(BJ)": 6.9, "rev-vdW-DF2": 8.4, "RPBE": 8.5}, "spread_in_decades": 1.5}, {"celsius": 1000, "log10_per_second": {"r²SCAN+rVV10": 8.5, "HSE06-D3(BJ)": 8.2, "rev-vdW-DF2": 9.4, "RPBE": 9.5}, "spread_in_decades": 1.2}]}]}, "notes": ["HSE06-D3(BJ)'s values are less sure, since the program warned of the surface before the step, the path's start, the saddle and the path's end (dispersion reference change)."], "states": {"about": "All of these are r²SCAN+rVV10's, unless a key names another method. An atom's number is its place in the cell, and a bonded neighbour is any atom within about 1.3 times the sum of the covalent radii, which at a saddle can be a mere contact. Energies count from the surface before the step, with any arriving gas far away. An imaginary wavenumber is from DFT's curvature along a direction that the optimiser's model gave, so its size is a lower limit. Stiff vibrations are the harmonic ones above 1300 cm⁻¹, of the atoms around the reacting bonds alone. Bader's charges are left out where their basins were doubtful, and on a slab with covalent bonds between like atoms, where their signs can mislead. Löwdin's are on another scale, and are too positive by the electrons that their orbitals miss, as their mean shows. A slab's gap and edges are those of the whole thin slab at its k-points, surface states and underside included, so they aren't the material's own. Those points omit Γ, so they can overstate even the slab's gap, and serve only to compare states. Where a molecule has no bound empty level, its LUMO is a state of its box. The dipole is the whole cell's, and is positive where its positive end is on top.", "in_order": [{"state": "the surface before the step", "is": "a minimum", "bonded_neighbours_Å": {"Ge11": "Si23 2.38, Si27 2.38, Ge12 2.52", "Ge12": "Si28 2.47, Si24 2.47, Ge11 2.52"}, "loewdin_charges_e": {"Ge11": 0.19, "Ge12": -0.13, "mean of all atoms": 0.04}, "gap_eV": {"r²SCAN+rVV10": 0.61, "HSE06-D3(BJ)": 0.98}, "band_edges_from_the_vacuum_eV": {"r²SCAN+rVV10": {"highest_filled": -5.32, "lowest_empty": -4.72}, "HSE06-D3(BJ)": {"highest_filled": -5.48, "lowest_empty": -4.5}}, "dipole_e_Å": -0.29}, {"state": "the arriving gas", "is": "a molecule of C₂H₂", "stiff_vibrations_per_cm": [2062, 3416, 3518], "bonded_neighbours_Å": {"C145": "H148 1.06, C146 1.20", "C146": "H147 1.06, C145 1.20"}, "loewdin_charges_e": {"C145": -0.16, "C146": -0.16, "mean of all atoms": 0.05}, "homo_lumo_gap_eV": {"r²SCAN+rVV10": 7.35, "HSE06-D3(BJ)": 7.76}}, {"state": "the path's start", "is": "a minimum", "energy_eV": -0.62, "lengths_Å": {"C145–Ge11": 2.4, "C146–Ge12": 3.51}, "stiff_vibrations_per_cm": [1947, 3260, 3429], "bonded_neighbours_Å": {"Ge11": "Si27 2.40, Si23 2.40, C145 2.40, C146 2.46, Ge12 2.59", "Ge12": "Si28 2.48, Si24 2.48, Ge11 2.59", "C145": "H148 1.08, C146 1.22, Ge11 2.40", "C146": "H147 1.07, C145 1.22, Ge11 2.46"}, "loewdin_charges_e": {"Ge11": 0.23, "Ge12": -0.17, "C145": -0.1, "C146": -0.08, "mean of all atoms": 0.04}, "gap_eV": {"r²SCAN+rVV10": 0.63, "HSE06-D3(BJ)": 1.01}, "dipole_e_Å": 0.06, "other_bonds_since_the_reactants": "Ge11–C146 formed"}, {"state": "the saddle", "is": "a saddle", "energy_eV": -0.4, "lengths_Å": {"C145–Ge11": 2.11, "C146–Ge12": 2.92}, "imaginary_wavenumber_per_cm": 197, "stiff_vibrations_per_cm": [1776, 3224, 3419], "bonded_neighbours_Å": {"Ge11": "C145 2.11, Si27 2.40, Si23 2.40, Ge12 2.55", "Ge12": "Si28 2.45, Si24 2.45, Ge11 2.55", "C145": "H148 1.08, C146 1.24, Ge11 2.11", "C146": "H147 1.07, C145 1.24"}, "loewdin_charges_e": {"Ge11": 0.24, "Ge12": -0.19, "C145": -0.23, "C146": -0.04, "mean of all atoms": 0.04}, "gap_eV": {"r²SCAN+rVV10": 0.63, "HSE06-D3(BJ)": 1.0}, "dipole_e_Å": 0.13}, {"state": "the path's end", "is": "a minimum", "energy_eV": -2.02, "lengths_Å": {"C145–Ge11": 1.99, "C146–Ge12": 1.97}, "stiff_vibrations_per_cm": [1515, 3110, 3137], "bonded_neighbours_Å": {"Ge11": "C145 1.99, Si23 2.39, Si27 2.39, Ge12 2.47", "Ge12": "C146 1.97, Si28 2.38, Si24 2.38, Ge11 2.47", "C145": "H148 1.09, C146 1.34, Ge11 1.99", "C146": "H147 1.09, C145 1.34, Ge12 1.97"}, "loewdin_charges_e": {"Ge11": 0.18, "Ge12": 0.2, "C145": -0.28, "C146": -0.3, "mean of all atoms": 0.04}, "gap_eV": {"r²SCAN+rVV10": 0.64, "HSE06-D3(BJ)": 1.02}, "dipole_e_Å": -0.09}]}, "structures": {"about": "Positions in Å of the reacting groups and the atoms that hold them, with the vacuum along +z. The slab is periodic in its plane, so two bonded atoms may be printed a cell apart. The minima and saddles are r²SCAN+rVV10's.", "the path's start": "Ge11 8.48 7.69 14.81; Ge12 11.00 7.69 15.44; Si23 7.80 5.63 13.77; Si24 11.42 5.87 13.81; Si27 7.80 9.74 13.77; Si28 11.42 9.50 13.81; C145 6.91 7.69 16.63; C146 7.97 7.68 17.22; H147 8.87 7.68 17.80; H148 5.89 7.69 16.28", "the saddle": "Ge11 8.44 7.69 14.80; Ge12 10.93 7.69 15.35; Si23 7.79 5.62 13.76; Si24 11.43 5.85 13.81; Si27 7.79 9.75 13.76; Si28 11.44 9.53 13.81; C145 7.74 7.69 16.79; C146 8.83 7.68 17.38; H147 9.69 7.68 18.02; H148 6.67 7.69 16.96", "the path's end": "Ge11 8.28 7.69 14.93; Ge12 10.74 7.69 14.96; Si23 7.77 5.65 13.80; Si24 11.46 5.75 13.77; Si27 7.77 9.73 13.80; Si28 11.46 9.63 13.77; C145 8.86 7.69 16.84; C146 10.20 7.69 16.85; H147 10.81 7.69 17.75; H148 8.24 7.69 17.73"}, "run_times": ["relaxations with the learned potential PET-MAD and D3(BJ) (144 atoms): 112 s on 8 vCPUs (AMD EPYC).", "r²SCAN+rVV10 relaxation in our DFT code, with the learned potential PET-MAD choosing the steps, 4 runs (144 to 148 atoms): 55 to 169 s each on 16 vCPUs (AMD EPYC).", "r²SCAN+rVV10 single point in our DFT code, with a search for lower electronic states, 7 runs (144 to 148 atoms): 121 to 261 s each on 16 vCPUs (AMD EPYC, Intel Xeon).", "search for the step's paths with the learned potential PET-MAD and D3(BJ) (148 atoms): 2,710 s on 16 vCPUs (Intel Xeon).", "r²SCAN+rVV10 relaxation of a molecule in our DFT code, with the learned potential PET-MAD choosing the steps (4 atoms): 30 s on 8 vCPUs (AMD EPYC).", "r²SCAN+rVV10 single point of a molecule in our DFT code, with a search for lower electronic states (4 atoms): 27 s on 8 vCPUs (AMD EPYC).", "r²SCAN+rVV10 search for saddles and their ends in our DFT code, with the learned potential PET-MAD choosing the steps (148 atoms): 752 s on 16 vCPUs (Intel Xeon).", "rev-vdW-DF2 single point of a molecule in our DFT code, with a search for lower electronic states (4 atoms): 10 s on 8 vCPUs (AMD EPYC).", "RPBE single point of a molecule in our DFT code, with a search for lower electronic states (4 atoms): 5 s on 8 vCPUs (AMD EPYC).", "HSE06-D3(BJ) single point of a molecule in our DFT code, with a search for lower electronic states (4 atoms): 11 s on 8 vCPUs (AMD EPYC).", "rev-vdW-DF2 single point in our DFT code, with a search for lower electronic states (144 atoms): 125 s on 16 vCPUs (Intel Xeon).", "RPBE single point in our DFT code, with a search for lower electronic states (144 atoms): 60 s on 16 vCPUs (AMD EPYC).", "HSE06-D3(BJ) single point in our DFT code, with a search for lower electronic states (144 atoms): 20 s on one H200.", "rev-vdW-DF2 single points on 3 structures in our DFT code, with a search for lower electronic states (148 atoms): 273 s on 16 vCPUs (AMD EPYC).", "RPBE single points on 3 structures in our DFT code, with a search for lower electronic states (148 atoms): 254 s on 16 vCPUs (AMD EPYC).", "HSE06-D3(BJ) single points on 3 structures in our DFT code, with a search for lower electronic states (148 atoms): 57 s on one H200.", "r²SCAN+rVV10 force constants by finite differences in our DFT code, 4 runs (144 to 148 atoms): 320 to 1,031 s each on 16 vCPUs (AMD EPYC).", "r²SCAN+rVV10 force constants by finite differences in our DFT code (4 atoms): 42 s on 8 vCPUs (AMD EPYC)."]}